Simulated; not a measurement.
{"formula": "Rb2PbThSe4", "space_group": "P2/m", "property": "Bader charges", "method": {"name": "r²SCAN+rVV10, with Bader's analysis of the density", "program": "our DFT code", "known_error": "In our tests on over 100 crystals, our DFT code's and VASP's mean charges of an element differed by 0.01 e in the median, and by about 0.3 e at most, in perchlorates, where our DFT code's match a calculation with all the electrons."}, "notes": ["Sites are numbered by element in the order of the structure's list, and are given only where an element's atoms differ by 0.05 e or more.", "A Bader charge is not an oxidation state: in a salt it's usually smaller, and in an alloy it also counts how the atoms share the space.", "Our own script averages the atoms' charges, and gives any maximum of the density on a bond between two like atoms of a non-metal or metalloid to those atoms.", "The values leave out spin–orbit coupling."], "caution": "The crystal's structure or ground state is in some doubt; see the notes after the results.", "structure": {"cell": {"a": 7.649, "b": 4.393, "c": 8.235, "beta": 107.54}, "sites": [["Rb", "1a", 0, 0, 0], ["Rb", "1e", 0.5, 0.5, 0], ["Pb", "1f", 0, 0.5, 0.5], ["Th", "1g", 0.5, 0, 0.5], ["Se", "2m", 0.2542, 0, 0.7057], ["Se", "2n", 0.2792, 0.5, 0.2973]], "relaxed_in": "r²SCAN+rVV10", "starting_structure": "a calculated one from the Alexandria database"}, "values": {"mean_charges_e": {"Rb": 0.79, "Pb": 0.97, "Th": 2.24, "Se": -1.2}, "charges_of_unlike_sites_e": {"Se1": -1.17, "Se2": -1.22}, "mean_basin_volumes_Å3": {"Rb": 29.0, "Pb": 26.4, "Th": 22.6, "Se": 39.2}}, "ground_state": {"method": "r²SCAN+rVV10", "program": "our DFT code", "energy_above_hull_meV_per_atom": 0, "magnetic_order": "none"}, "notes_on_the_results": {"notes": ["The remaining notes are on the crystal's structure and ground state.", "Spin–orbit coupling narrows the gap in r²SCAN+rVV10 little, if at all. In our tests on such compounds of Pb, Bi or Po, that gap was typically 20 to 30% narrower than HSE06's, which may itself be too wide."]}, "run_times": {"this_property": ["Our DFT code, r²SCAN+rVV10 single point with Bader charges (8 atoms, 144 k-points): 37 s on 4 vCPUs (Intel Xeon)."]}}